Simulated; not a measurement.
{"formula": "Lu3TaO7", "space_group": "P-1", "property": "Seebeck coefficient against doping and temperature", "of": {"carriers": "electrons"}, "method": {"name": "Boltzmann equation at a constant relaxation time, on r²SCAN's bands with spin–orbit coupling", "program": "The DFT code and BoltzTraP2 26.3.1", "known_error": "In our only tests with gaps over 1 eV in r²SCAN, on three oxides and TiCoSb, whose gaps reach 2.2 eV, it fell short of all 14 measured coefficients, typically by a third."}, "notes": ["BoltzTraP2 interpolated the bands from 232 k-points that symmetry leaves distinct, and misses further points near the edges by about 1 meV.", "Each mass is that of one parabolic band with as many electrons and the same conductivity or Seebeck coefficient.", "While one sign of carrier conducts, the coefficient depends on how the relaxation time changes with energy, and not on its length. The second set of values has scattering in proportion to the density of states, which in doped crystals missed measurements by more, nearly always falling short, and sometimes had the wrong sign.", "The highest power factor is sought among the dopings of 10¹⁷ to 10²¹ per cm³ that give the coefficient the carriers' own sign, and leave the Fermi level within 0.5 eV of the gap.", "Doping only moves the Fermi level in the static crystal's bands, which is crude at 10²¹ per cm³. Phonon drag and polarons are left out, and whether the crystal can be so doped or so heated isn't calculated.", "The remaining notes are on the crystal's structure and ground state.", "In a wide-gap oxide of Ti, V, Nb, Ta, Mo or W, the gap in r²SCAN is typically 0 to 15% below the measured edge of absorption, by our tests.", "With spin–orbit coupling a gap in r²SCAN is usually too narrow, so it needn't be nearer the real one than the gap without."], "caution": "Some of these results are doubtful; see the notes after them.", "structure": {"cell": {"a": 6.235, "b": 6.353, "c": 7.437, "alpha": 73.27, "beta": 89.65, "gamma": 82.18}, "sites": [["Lu", "2i", 0.2647, 0.4613, 0.3851], ["Lu", "2i", 0.2681, 0.4525, 0.8939], ["Lu", "2i", 0.4549, 0.9926, 0.7492], ["Ta", "1a", 0, 0, 0], ["Ta", "1b", 0, 0, 0.5], ["O", "2i", 0.0734, 0.6635, 0.1096], ["O", "2i", 0.0797, 0.6753, 0.5471], ["O", "2i", 0.095, 0.9513, 0.7629], ["O", "2i", 0.2939, 0.0684, 0.0204], ["O", "2i", 0.2944, 0.0735, 0.4465], ["O", "2i", 0.4448, 0.3457, 0.6659], ["O", "2i", 0.463, 0.3605, 0.1593]], "relaxed_in": "r²SCAN", "starting_structure": "a guess, made by putting other elements into another crystal's structure, and relaxing or resizing it with learned potentials"}, "values": {"net_doping_per_cm3": [1e+18, 1e+19, 1e+20, 1e+21], "seebeck_coefficient_microvolt_per_K": {"300 K": [-654, -455, -258, -78], "600 K": [-720, -522, -324, -133], "900 K": [-760, -561, -363, -169]}, "seebeck_coefficient_with_scattering_by_density_of_states_microvolt_per_K": {"300 K": [-631, -433, -237, -53], "600 K": [-691, -493, -294, -101], "900 K": [-728, -530, -332, -137]}, "seebeck_coefficient_by_axis_microvolt_per_K": {"best conducting": {"300 K": [-656, -458, -260, -83], "600 K": [-725, -527, -329, -139], "900 K": [-765, -567, -369, -175]}, "second": {"300 K": [-648, -450, -252, -64], "600 K": [-706, -507, -309, -114], "900 K": [-741, -543, -345, -149]}, "third": {"300 K": [-632, -435, -244, -112], "600 K": [-746, -548, -352, -173], "900 K": [-793, -595, -397, -203]}}, "conductivity_over_relaxation_time_1e18_per_ohm_m_s": {"300 K": [0.012, 0.12, 1.2, 10], "600 K": [0.01, 0.099, 0.98, 8.7], "900 K": [0.0084, 0.084, 0.83, 7.4]}, "conductivity_over_relaxation_time_by_axis_1e18_per_ohm_m_s": {"best conducting": {"300 K": [0.025, 0.25, 2.5, 22], "600 K": [0.022, 0.22, 2.1, 19], "900 K": [0.019, 0.19, 1.8, 17]}, "second": {"300 K": [0.01, 0.1, 1.0, 8.0], "600 K": [0.008, 0.08, 0.79, 6.4], "900 K": [0.0062, 0.062, 0.61, 5.2]}, "third": {"300 K": [0.00027, 0.0027, 0.025, 0.22], "600 K": [0.00024, 0.0024, 0.023, 0.23], "900 K": [0.00023, 0.0023, 0.023, 0.23]}}, "fermi_level_above_the_conduction_band_bottom_eV": {"300 K": [-0.14, -0.08, -0.02, 0.08], "600 K": [-0.33, -0.21, -0.09, 0.06], "900 K": [-0.54, -0.36, -0.18, 0.03]}, "conductivity_mass_in_electron_masses": {"300 K": [2.4, 2.4, 2.4, 2.8], "600 K": [2.8, 2.8, 2.9, 3.3], "900 K": [3.4, 3.4, 3.4, 3.8]}, "seebeck_mass_in_electron_masses": {"300 K": [3.5, 3.4, 3.4, 2.7], "600 K": [2.9, 2.9, 2.9, 2.6], "900 K": [2.6, 2.6, 2.6, 2.4]}, "highest_power_factor_over_relaxation_time_1e10_W_per_m_K2_s": {"300 K": 9.3, "600 K": 17, "900 K": 21}, "doping_at_that_power_factor_per_cm3": {"300 K": 3e+20, "600 K": 6e+20, "900 K": 9e+20}, "seebeck_coefficient_at_that_power_factor_microvolt_per_K": {"300 K": -171, "600 K": -176, "900 K": -182}, "gap_of_these_bands_eV": 3.63}, "ground_state": {"method": "r²SCAN", "program": "dft", "energy_above_hull_meV_per_atom": 8, "magnetic_order": "none"}, "notes_on_the_results": {"notes": ["The bands have a gap of 3.63 eV, against a gap of 3.80 eV without spin–orbit coupling.", "Within 0.3 eV of their bottom, the conduction bands have minima at Γ (one valley) and at Γ (one valley, 0.21 eV higher).", "The values without an axis are for grains of all orientations side by side. In so low a symmetry the axes are the conductivity's principal ones, which are found anew at each doping and temperature. It can conduct under 5% as well along the third as it does at best, so the coefficient there is of little use."]}, "run_times": {"this_property": ["r²SCAN+SOC single point with band energies, 3 runs (22 atoms, 36 k-points): from 61 s (bands at 74 k-points) to 1.9 min (bands at 93 k-points) on 16 vCPUs, summing to 4.2 min.", "BoltzTraP2, band interpolation and Boltzmann transport (22 atoms, 25 bands, 232 irreducible k-points): 7 s on 4 vCPUs (AMD EPYC).", "BoltzTraP2, band interpolation and search for valleys (22 atoms, 25 bands, 232 irreducible k-points): 3 s on 4 vCPUs (AMD EPYC).", "Together these used 68 vCPU-minutes."]}}